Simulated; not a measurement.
{"material": "amorphous SiO₂/largely crystalline HfO₂ with an oxide layer of Sm, at 3.6×10¹⁴ cations/cm²", "family": "thinner and thicker dipole layers between amorphous silica and largely crystalline hafnia", "design": {"dopant": "Sm", "codopant": null, "share": 50, "cations": 4}, "added_cations_1e14_per_cm2": {"Sm": 3.63}, "method": "Learned potentials made this structure. NEP89 quenched the two films, and PET-MAD relaxed them, and then, with every mass set to 25 u, melted the middle of the stack at 5000 K, held it at 3200 K for 4.5 ps, cooled it to 1400 K in 9 ps and then to 100 K, and relaxed it. r²SCAN in our DFT code at 500 eV (PAW, Γ point, dipole correction) then relaxed it for up to 12 steps, towards 0.12 eV/Å. Atoms tagged 0 stayed where the potentials put them, and those tagged 2 moved as one body. The undoped stacks' and crystalline oxides' values were calculated beforehand in our DFT code, with the same PAW files. A threshold shift is the vacuum step of a blank, which is the same stack with a layer of HfO₂, less this stack's. The learned potential is poor for open 4f shells, so it melted Y in place of Sm, and only the DFT relaxation tells the two apart. There Sm is trivalent, with its 4f electrons held in the core, so their levels are left out of the gap. The blank's layer has as many cations as this one. What HSE06 adds to the blank is taken from a blank with eight. No cell was tested for whether bonds still join the silica to the hafnia.", "check_against_measurements": "At this dose the method failed its check. With La, Al and Y, mean shifts from the blank were 0.165 V off, where predicting no shift gives 0.166, though the three came out in the measured order. From the stack with no layer, which wasn't the check's zero, they were 0.05 V off. The measured values were interpolated or scaled from other doses, and the other elements and quantities are unchecked at this one. No measured shift was compared for Sm.", "limits": "There is no silicon channel, gate metal or fixed charge, and the layer was put at the interface by hand. The potentials have no explicit long-range electrostatics. PET-MAD's energies favour large dipoles more than r²SCAN's do, so it probably exaggerates differences between layers. The slab's free faces can set its gap. The melt's height is fixed by an assumed volume for each oxide, which the added thickness mostly repeats.", "note": "This is one small glass. Its step scatters from glass to glass by 0.6 to 1.2 V, depending on the layer, so only the mean of many is a prediction. A state's shares are as our DFT code divides it among the atoms, and another division would give other shares.", "caution": "Some of these results are doubtful; see the notes after them.", "zero_of_the_shifts": "The blank only adds HfO₂ to HfO₂, which should shift nothing, yet its vacuum step lies 0.21 ± 0.05 V from that of the stack with no layer, for an unknown cause. So the zero of these shifts is unsure by about that much, and those from the blank were mostly more negative than the measured ones.", "threshold_shift_of_all_cells_V": {"mean": -0.344, "standard_error": 0.074, "cells": 128, "mean_from_the_stack_with_no_layer": -0.13}, "r2SCAN": {"vacuum_step_hafnia_less_silica_eV": 0.335, "slab_gap_eV": 3.96, "highest_filled_state_shares": {"O": 0.95, "Si": 0.0, "Hf": 0.05, "Sm": 0.0}, "lowest_empty_state_shares": {"O": 0.66, "Si": 0.33, "Hf": 0.0, "Sm": 0.01}, "threshold_shift_V": -1.522, "largest_force_left_eV_per_angstrom": 0.099, "dopants": {"Sm": {"effective_coordination_number": 5.16, "oxygen_bond_angstrom": 2.301, "share_of_its_oxygens_on_Si": 0.63, "share_of_its_oxygens_on_Hf": 0.53}}, "Si_O_Si_bridges": 42, "oxygens_on_one_Si": 12, "O_O_bonds": 0}, "structure_from_the_learned_potentials": {"cell_angstrom": [10.5, 10.5, 28.0], "elements": "O O O O O O Si O O O O O Si Si O O Si O O Si O O Si Si O O O Si O Si Si O O O O O Si O O O Si O O Si Si Si O Si Si Si Si Si O O Si Si O O O O O Si O O Si O O O O O O O Hf O Hf Hf O Hf Hf Hf O Hf O O O O O O O Hf Hf O Hf Hf O O O O Hf O O O Hf O O O O Hf O O O O O Hf O O O Hf Hf Hf O Hf O O O Hf Hf O O O O O O O O O O Hf Hf O O O Hf O O Sm Sm O Sm Sm O O O O", "tags": "1101110100001111010000111111010101100110101000101111100111111001100000012111212122221221212121112122112121121112211121111222212211221222212111221111111111", "positions_angstrom": [[9.113, 3.124, 11.712], [5.19, 9.293, 12.786], [5.738, 10.232, 6.495], [5.053, 7.053, 14.393], [2.071, 3.644, 11.216], [4.672, 1.833, 10.413], [6.43, 6.566, 7.723], [0.114, 4.69, 13.125], [1.25, 0.537, 7.608], [0.655, 1.933, 5.488], [3.642, 8.702, 6.933], [6.142, 5.999, 9.245], [0.386, 1.847, 15.342], [4.954, 6.52, 10.244], [10.059, 1.388, 9.315], [1.847, 4.613, 18.668], [0.728, 7.141, 8.124], [2.132, 1.574, 9.765], [9.621, 7.134, 5.578], [8.644, 1.46, 8.462], [10.139, 5.967, 7.882], [3.02, 0.403, 5.815], [3.279, 4.465, 11.798], [9.632, 9.916, 12.24], [7.283, 8.067, 13.529], [8.477, 0.492, 11.755], [9.585, 8.616, 11.255], [1.255, 5.848, 13.462], [0.461, 9.756, 5.382], [5.725, 7.796, 13.138], [0.999, 1.764, 8.645], [4.008, 5.282, 10.651], [2.16, 6.698, 7.472], [0.729, 7.204, 9.768], [6.605, 2.173, 12.167], [4.944, 6.432, 7.009], [1.363, 0.512, 5.992], [7.749, 2.162, 9.677], [9.505, 9.268, 13.787], [7.773, 0.113, 8.236], [3.572, 0.77, 9.844], [8.379, 9.39, 6.066], [7.933, 4.605, 13.461], [7.14, 9.61, 7.123], [4.124, 10.233, 6.873], [3.674, 7.267, 7.644], [9.271, 1.703, 15.195], [10.28, 2.947, 6.473], [10.342, 7.183, 11.138], [8.292, 8.497, 14.723], [3.755, 9.965, 12.525], [7.973, 1.96, 11.275], [9.282, 5.918, 11.313], [0.056, 8.493, 7.529], [9.87, 8.713, 6.076], [4.98, 2.096, 11.975], [2.664, 9.272, 13.411], [0.854, 7.071, 12.433], [4.416, 3.514, 12.529], [8.97, 7.213, 15.416], [0.485, 0.245, 12.275], [9.252, 5.818, 6.525], [8.962, 2.128, 7.011], [5.56, 7.09, 11.631], [9.105, 4.72, 12.437], [9.746, 4.379, 5.882], [3.961, 7.389, 9.239], [6.796, 8.162, 7.786], [7.65, 5.815, 6.931], [4.055, 0.388, 8.366], [0.745, 3.134, 7.788], [3.433, 10.047, 10.887], [5.276, 6.944, 21.087], [8.864, 1.986, 18.795], [5.065, 0.939, 17.06], [8.683, 5.944, 17.045], [5.276, 3.06, 22.561], [6.924, 8.258, 18.48], [3.526, 4.356, 22.191], [1.836, 0.74, 17.528], [1.776, 3.06, 22.563], [7.028, 9.607, 22.188], [0.026, 0.577, 20.802], [7.026, 3.106, 20.606], [3.552, 7.306, 16.886], [5.279, 8.312, 22.558], [5.276, 0.252, 22.613], [0.596, 2.479, 16.838], [3.524, 3.105, 20.606], [1.77, 6.149, 17.136], [3.526, 9.606, 22.188], [8.458, 9.642, 18.576], [7.024, 4.356, 22.19], [0.054, 3.563, 18.515], [5.625, 9.69, 18.036], [5.39, 4.401, 15.054], [3.526, 0.578, 20.799], [7.678, 4.277, 16.582], [8.774, 6.942, 21.088], [0.03, 8.357, 20.602], [1.751, 2.063, 19.046], [7.0, 1.806, 17.012], [0.027, 9.604, 22.19], [1.242, 0.444, 15.442], [3.528, 5.829, 20.801], [0.703, 7.988, 16.829], [5.194, 1.993, 18.891], [1.776, 6.942, 21.086], [3.39, 2.202, 16.998], [3.258, 4.8, 16.512], [8.743, 4.551, 18.806], [8.777, 8.311, 22.559], [8.776, 0.253, 22.618], [7.113, 3.37, 18.426], [1.391, 6.473, 14.911], [3.454, 10.126, 17.0], [0.027, 3.104, 20.608], [8.588, 0.535, 17.174], [0.051, 8.747, 18.545], [3.603, 3.583, 18.492], [5.24, 1.702, 15.195], [5.278, 1.693, 21.088], [3.528, 8.355, 20.604], [1.776, 5.502, 22.614], [5.276, 5.502, 22.615], [5.051, 6.014, 16.158], [1.776, 1.692, 21.09], [8.778, 3.062, 22.563], [6.748, 6.877, 16.972], [5.367, 4.505, 18.143], [8.773, 5.502, 22.617], [7.025, 5.828, 20.801], [1.818, 7.218, 18.945], [7.03, 8.357, 20.603], [1.776, 8.311, 22.557], [7.029, 0.58, 20.8], [1.777, 0.252, 22.616], [3.59, 8.581, 18.446], [0.025, 4.356, 22.192], [1.311, 2.668, 14.267], [5.188, 7.334, 19.069], [8.876, 7.194, 18.739], [8.778, 1.694, 21.091], [0.024, 5.828, 20.803], [1.864, 9.739, 18.915], [3.62, 3.172, 14.946], [1.112, 8.796, 14.751], [10.46, 10.492, 17.496], [7.106, 3.06, 14.894], [0.754, 2.36, 12.195], [2.737, 5.252, 13.122], [0.01, 5.118, 17.005], [7.861, 9.615, 15.821], [4.038, 1.082, 12.832]]}, "structure_after_r2SCAN": {"cell_angstrom": [10.5, 10.5, 28.0], "elements": "O O O O O O Si O O O O O Si Si O O Si O O Si O O Si Si O O O Si O Si Si O O O O O Si O O O Si O O Si Si Si O Si Si Si Si Si O O Si Si O O O O O Si O O Si O O O O O O O Hf O Hf Hf O Hf Hf Hf O Hf O O O O O O O Hf Hf O Hf Hf O O O O Hf O O O Hf O O O O Hf O O O O O Hf O O O Hf Hf Hf O Hf O O O Hf Hf O O O O O O O O O O Hf Hf O O O Hf O O Sm Sm O Sm Sm O O O O", "tags": "1101110100001111010000111111010101100110101000101111100111111001100000012111212122221221212121112122112121121112211121111222212211221222212111221111111111", "positions_angstrom": [[8.898, 3.56, 11.46], [5.272, 9.43, 12.582], [5.738, 10.232, 6.495], [5.022, 7.317, 14.306], [1.841, 3.891, 10.881], [4.628, 1.914, 10.325], [6.43, 6.566, 7.723], [-0.079, 5.067, 12.926], [1.25, 0.537, 7.608], [0.655, 1.933, 5.488], [3.642, 8.702, 6.933], [6.142, 5.999, 9.245], [0.413, 2.22, 15.101], [4.956, 6.529, 10.225], [10.05, 1.411, 9.321], [1.863, 5.028, 18.498], [0.728, 7.141, 8.124], [2.118, 1.608, 9.762], [9.621, 7.134, 5.578], [8.644, 1.46, 8.462], [10.139, 5.967, 7.882], [3.02, 0.403, 5.815], [3.072, 4.598, 11.555], [9.603, 10.217, 12.079], [7.289, 8.209, 13.422], [8.567, 0.955, 11.687], [9.498, 8.978, 11.017], [1.126, 6.15, 13.278], [0.461, 9.756, 5.382], [5.737, 7.938, 13.035], [0.999, 1.764, 8.645], [4.049, 5.24, 10.489], [2.16, 6.698, 7.472], [0.735, 7.356, 9.736], [6.483, 2.466, 12.024], [4.944, 6.432, 7.009], [1.363, 0.512, 5.992], [7.693, 2.286, 9.523], [9.345, 9.647, 13.595], [7.773, 0.113, 8.236], [3.556, 0.805, 9.817], [8.379, 9.39, 6.066], [7.717, 5.069, 13.169], [7.14, 9.61, 7.123], [4.124, 10.233, 6.873], [3.674, 7.267, 7.644], [9.312, 1.994, 14.954], [10.28, 2.947, 6.473], [10.238, 7.526, 11.013], [8.239, 8.815, 14.58], [3.793, 10.032, 12.43], [7.852, 2.308, 11.138], [9.137, 6.312, 11.086], [0.056, 8.493, 7.529], [9.87, 8.713, 6.076], [4.857, 2.232, 11.889], [2.764, 9.295, 13.333], [0.658, 7.455, 12.369], [4.104, 3.584, 12.379], [9.102, 7.635, 15.247], [0.551, 0.361, 12.163], [9.252, 5.818, 6.525], [8.962, 2.128, 7.011], [5.529, 7.123, 11.594], [8.935, 5.134, 12.21], [9.746, 4.379, 5.882], [3.961, 7.389, 9.239], [6.796, 8.162, 7.786], [7.65, 5.815, 6.931], [4.055, 0.388, 8.366], [0.745, 3.134, 7.788], [3.42, 10.065, 10.811], [5.332, 7.406, 20.846], [8.938, 2.403, 18.512], [5.105, 1.317, 16.836], [8.726, 6.33, 16.866], [5.331, 3.522, 22.319], [6.977, 8.693, 18.234], [3.581, 4.818, 21.949], [1.874, 1.123, 17.282], [1.832, 3.523, 22.322], [7.082, 10.07, 21.947], [0.082, 1.04, 20.561], [7.081, 3.569, 20.365], [3.592, 7.647, 16.702], [5.334, 8.775, 22.317], [5.331, 0.715, 22.371], [0.643, 2.88, 16.576], [3.579, 3.568, 20.364], [1.804, 6.516, 16.961], [3.581, 10.069, 21.947], [8.533, 10.078, 18.369], [7.079, 4.819, 21.949], [0.086, 3.967, 18.283], [5.68, 10.121, 17.827], [5.337, 4.742, 14.878], [3.581, 1.041, 20.557], [7.692, 4.688, 16.361], [8.829, 7.405, 20.847], [0.085, 8.819, 20.361], [1.789, 2.484, 18.79], [7.032, 2.186, 16.777], [0.082, 10.066, 21.948], [1.388, 0.901, 15.16], [3.582, 6.291, 20.56], [0.748, 8.316, 16.651], [5.264, 2.435, 18.656], [1.831, 7.405, 20.845], [3.438, 2.555, 16.826], [3.269, 5.14, 16.391], [8.765, 4.969, 18.588], [8.832, 8.774, 22.318], [8.831, 0.716, 22.376], [7.144, 3.771, 18.186], [1.393, 6.693, 14.736], [3.492, 10.496, 16.78], [0.082, 3.566, 20.367], [8.628, 0.929, 16.942], [0.078, 9.16, 18.313], [3.616, 3.98, 18.279], [5.222, 2.016, 14.95], [5.332, 2.156, 20.846], [3.582, 8.818, 20.362], [1.831, 5.964, 22.372], [5.331, 5.965, 22.374], [5.096, 6.313, 16.078], [1.831, 2.155, 20.849], [8.833, 3.524, 22.322], [6.825, 7.277, 16.749], [5.403, 4.925, 17.91], [8.828, 5.965, 22.375], [7.08, 6.291, 20.559], [1.881, 7.649, 18.732], [7.085, 8.82, 20.362], [1.831, 8.773, 22.316], [7.084, 1.043, 20.559], [1.832, 0.714, 22.374], [3.617, 8.968, 18.215], [0.08, 4.819, 21.951], [1.191, 3.086, 13.958], [5.25, 7.761, 18.816], [8.928, 7.622, 18.514], [8.833, 2.156, 20.85], [0.079, 6.291, 20.561], [1.869, 10.166, 18.676], [3.497, 3.522, 14.759], [1.002, 9.128, 14.556], [10.502, 10.816, 17.1], [7.079, 3.4, 14.646], [0.51, 2.568, 11.94], [2.556, 5.534, 12.777], [0.041, 5.481, 16.797], [7.787, 9.933, 15.672], [4.023, 1.143, 12.727]]}, "notes_on_the_results": {"known_limit": "Where our DFT code holds a lanthanide's 4f shell in the core, it uses pslibrary's PAW files with an added f projector. That projector was set by agreement with VASP, so a repeat in VASP isn't wholly independent. "}, "run_times": ["melt and quench of 2 cells with the learned potential PET-MAD, 64 runs (154 atoms): 2,962 to 6,970 s each on 4 vCPUs (AMD EPYC).", "r²SCAN relaxation in our DFT code, 128 runs (154 atoms): 125 to 928 s each on 16 vCPUs (AMD EPYC, Intel Xeon).", "HSE06 single point in our DFT code, 4 runs (154 atoms): 391 to 704 s each on 16 vCPUs (AMD EPYC, Intel Xeon)."]}